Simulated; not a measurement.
{"formula": "Na3CrH6", "space_group": "R-3", "property": "Bader charges", "method": {"name": "r²SCAN, with Bader's analysis of the density", "program": "our DFT code", "known_error": "In our tests on over 100 crystals, our DFT code's and VASP's mean charges of an element differed by 0.01 e in the median, and by about 0.3 e at most, in perchlorates, where our DFT code's match a calculation with all the electrons."}, "notes": ["A Bader charge is not an oxidation state: in a salt it's usually smaller, and in an alloy it also counts how the atoms share the space.", "Our own script averages the atoms' charges, and gives any maximum of the density on a bond between two like atoms of a non-metal or metalloid to those atoms.", "The remaining notes are on the crystal's structure and ground state.", "r²SCAN can choose the wrong magnetic order, or give one to a crystal that really has none."], "caution": "The crystal's structure or ground state is in some doubt; see the notes after the results.", "values": {"mean_charges_e": {"Na": 0.85, "Cr": 1.25, "H": -0.63}, "mean_basin_volumes_Å3": {"Na": 9.5, "Cr": 11.4, "H": 12.0}}, "structure": {"cell": {"a": 5.437, "c": 13.126}, "sites": [["Na", "3a", 0, 0, 0], ["Na", "6c", 0, 0, 0.2545], ["Cr", "3b", 0, 0, 0.5], ["H", "18f", 0.0473, 0.4485, 0.242]], "relaxed_in": "r²SCAN", "starting_structure": "a calculated one, made by putting other elements into a structure from the Materials Project or the Crystallography Open Database and relaxing it with the learned potential PET-OMat"}, "ground_state": {"method": "r²SCAN", "program": "our DFT code", "energy_above_hull_meV_per_atom": 0, "magnetic_order": "ferromagnetic", "kind_of_order_is_decided_in_this_method": false}, "notes_on_the_results": {"notes": ["The remaining notes are on the crystal's structure and ground state.", "The magnetic order is undecided, since the lowest states are too close to rank with confidence.", "The gap depends on the order: in r²SCAN and on the same k-points, another state, with opposed spins and no net moment, has a gap that is 0.20 eV wider.", "Without a U, the gap in r²SCAN of a compound with moments on an open d shell can be several times too narrow."]}, "run_times": {"this_property": ["Our DFT code, r²SCAN single point with Bader charges (10 atoms, 484 k-points, spin-polarised): 14 s on 16 vCPUs (AMD EPYC)."]}}